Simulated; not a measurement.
{"formula": "K3Ta2AsS11", "space_group": "Cc", "property": "relaxed structure and ground state", "method": {"name": "r²SCANh", "program": "dft", "in_general": "The crystal is relaxed with density functional theory in a plane-wave PAW code, using r²SCANh, a hybrid of r²SCAN with a tenth of exact exchange, with spin. DFT starts from a learned potential's guess (PET-MAD or PET-OMat) where that lies near the starting structure, and from the starting structure too where the guess goes far. A few collinear magnetic orders are tried wherever a moment survives, and the relaxation keeps the starting symmetry unless such an order lowers it. All this is at 0 K, for perfectly ordered crystals, without zero-point energy, spin–orbit coupling, a Hubbard U or long-range dispersion forces. Here r²SCAN relaxes each crystal first and searches its magnetic orders. r²SCANh then relaxes it again on a coarser k-mesh, and its energy is corrected to the usual mesh by the change that r²SCAN shows between the two. That leaves an error of about 2 meV per atom in an insulator, and up to 20 in a metal. Where both functionals give a crystal no moments and a gap of over 0.15 eV, and r²SCAN shows that the coarser mesh displaces its structure, that is corrected in the same way."}, "structure": {"cell": {"a": 14.411, "b": 12.697, "c": 9.612, "beta": 99.73}, "sites": [["K", "4a", 0, 0.066, 0], ["K", "4a", 0.1235, 0.413, 0.7596], ["K", "4a", 0.2464, 0.0697, 0.6584], ["Ta", "4a", 0.1999, 0.2298, 0.2806], ["Ta", "4a", 0.3899, 0.2912, 0.0992], ["As", "4a", 0.463, 0.1495, 0.836], ["S", "4a", 0.0371, 0.1664, 0.6872], ["S", "4a", 0.0977, 0.3018, 0.0731], ["S", "4a", 0.1178, 0.3484, 0.4269], ["S", "4a", 0.1331, 0.0804, 0.3324], ["S", "4a", 0.205, 0.2048, 0.0275], ["S", "4a", 0.303, 0.4551, 0.039], ["S", "4a", 0.3076, 0.4063, 0.244], ["S", "4a", 0.3313, 0.2508, 0.4793], ["S", "4a", 0.3671, 0.1671, 0.3113], ["S", "4a", 0.4007, 0.3095, 0.8456], ["S", "4a", 0.4079, 0.0998, 0.0339]], "relaxed_in": "r²SCANh", "starting_structure": "a measured one from the Crystallography Open Database", "before_relaxation": {"space_group": "Cc", "cell": {"a": 14.257, "b": 12.415, "c": 9.451, "beta": 100.12}, "sites": [["K", "4a", 0, 0.0671, 0], ["K", "4a", 0.1236, 0.4172, 0.7559], ["K", "4a", 0.2477, 0.0752, 0.6657], ["Ta", "4a", 0.2015, 0.2287, 0.2781], ["Ta", "4a", 0.3895, 0.2894, 0.094], ["As", "4a", 0.4659, 0.1484, 0.8279], ["S", "4a", 0.0386, 0.1686, 0.6828], ["S", "4a", 0.0967, 0.3052, 0.0686], ["S", "4a", 0.1202, 0.3489, 0.4289], ["S", "4a", 0.1321, 0.0787, 0.3321], ["S", "4a", 0.2045, 0.2043, 0.0201], ["S", "4a", 0.3028, 0.4581, 0.035], ["S", "4a", 0.3089, 0.4073, 0.2439], ["S", "4a", 0.336, 0.2475, 0.4804], ["S", "4a", 0.3691, 0.1612, 0.3073], ["S", "4a", 0.3999, 0.3108, 0.8359], ["S", "4a", 0.4057, 0.0947, 0.0237]]}}, "values": {"volume_Å3_per_atom": 25.49, "density_g_per_cm3": 3.47, "formation_energy_eV_per_atom": -0.999, "band_gap_eV": 2.76, "least_direct_gap_eV": 2.83, "magnetic_order": "none"}, "measured": ["Measured at 100 K: a = 14.257 Å, b = 12.415 Å, c = 9.451 Å and β = 100.12° (Bera et al., Journal of the American Chemical Society, 2008; COD 4101693). The relaxed volume is 5.3% larger. In the measured cell, the relaxed fractional coordinates put every atom within 0.12 Å of its measured place."], "notes_on_the_results": {"notes": ["Relaxed K₃Ta₂AsS₁₁: space group Cc, 34 atoms in the primitive cell, 25.49 Å³ per atom, 3.47 g/cm³", "Neighbours: K1 has 10 S at 3.25 to 3.76 Å [2 more S at 4.15 to 4.16 Å]. K2 has 11 S at 3.29 to 4.03 Å and 1 As at 3.93 Å [1 more S at 4.15 Å]. K3 has 10 S at 3.17 to 4.07 Å and 1 As at 3.45 Å [1 more S at 4.20 Å]. Ta1 has 7 S at 2.22 to 2.78 Å [distorted TaS₇ pentagonal bipyramid]. Ta2 has 7 S at 2.21 to 2.86 Å [distorted TaS₇ pentagonal bipyramid]. As has 3 S (1 at 2.23, 1 at 2.25 and 1 at 2.27 Å) and 2 K at 3.45 and 3.93 Å. S1 and S4 have 1 Ta at 2.21 to 2.22 Å and 4 K at 3.17 to 3.45 Å. S2, S6 and S8 have 1 S at 2.06 to 2.08 Å, 1 Ta at 2.45 to 2.47 Å (S–S–Ta 65 to 66°) and 2 K at 3.23 to 3.44 Å. S3 has 1 As at 2.25 Å, 1 Ta at 2.49 Å (As–S–Ta 109°) and 2 K at 3.29 and 3.44 Å. S5 has 1 S at 2.08 Å, 2 Ta at 2.47 and 2.86 Å and 3 K (1 at 3.41, 1 at 3.72 and 1 at 3.74 Å). S7 has 1 S at 2.06 Å, 2 Ta at 2.46 and 2.78 Å and 2 K at 3.40 and 3.53 Å. S9 has 1 S at 2.07 Å, 2 Ta at 2.51 and 2.64 Å and 2 K at 3.66 and 3.94 Å. S10 has 1 As at 2.23 Å, 1 Ta at 2.48 Å (As–S–Ta 93°) and 1 K at 3.76 Å. S11 has 1 As at 2.27 Å, 1 Ta at 2.53 Å (As–S–Ta 90°) and 3 K (1 at 3.48, 1 at 3.52 and 1 at 3.97 Å). The shortest Ta–Ta distance is 3.57 Å.", "Formation energy: −0.999 eV per atom, from bcc K (space group Im-3m), bcc Ta (space group Im-3m), grey As (space group R-3m) and orthorhombic S₈ (space group Fddd).", "Magnetism: no moments.", "r²SCAN had relaxed the crystal to 25.49 Å³ per atom.", "Band gap (r²SCANh): 2.76 eV, indirect, from the zone-boundary point k = (1, 0, 0) to a point near k = (0.87, 0, −0.58). At their nearest, the two edges' k-points lie 0.28 Å⁻¹ apart. The least direct gap is 2.83 eV, at a point near k = (0.2, 0.8, −0.37). On this structure r²SCAN's gap is 2.16 eV, and its least direct gap is 2.23 eV. Here k is in the reciprocal axes of the conventional cell."]}, "run_times": {"this_calculation": ["The learned potential PET-MAD, first guess at the structure, which DFT may not use (34 atoms): 16 s on 4 vCPUs (AMD EPYC).", "r²SCAN single point, 3 runs (34 atoms): from 14 s (12 k-points, spin-polarised) to 34 s (45 k-points) on 16 vCPUs, summing to 76 s.", "r²SCAN single point (34 atoms, 9 k-points): 18 s on 4 vCPUs (Intel Xeon).", "r²SCAN relaxation (34 atoms, 12 k-points, 7 steps): 33 s on 16 vCPUs (Intel Xeon).", "r²SCANh relaxation (34 atoms, 9 k-points, 8 steps): 67 s on 32 vCPUs (AMD EPYC).", "r²SCAN single point with band energies, 3 runs (34 atoms, 12 k-points): from 36 s (bands at 30 k-points) to 67 s (bands at 60 k-points) on 16 vCPUs (Intel Xeon), summing to 2.7 min.", "r²SCANh single point with band energies (34 atoms, 12 k-points, bands at 2 k-points): 56 s on 32 vCPUs (AMD EPYC).", "Together these used 2.3 vCPU-hours."]}}